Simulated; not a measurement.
{"film": "amorphous Ta₂O₅", "guest": "Co", "charge": "+2", "method": "Plane-wave PAW DFT in our DFT code, at Γ, in fixed periodic cells with one added atom of the guest. Many starts were proposed by a learned potential, and r²SCAN found every structure here, with a cutoff of 330 eV, coarse grids and a held total spin. Energies are single points at those structures, with a free spin and the program's search for lower electronic states, in r²SCAN, r²SCAN+rVV10 and PBEsol at 570 eV, and in HSE06 and DD-PBE0 at 510 eV. (The cutoffs are smooth, and the program's warnings quote their upper ends, 10% higher.) Another method may prefer another site, spin or path than r²SCAN's. DD-PBE0 is PBE0 with 1/ε∞ of exact exchange, here 0.23. A full shell with a wide gap was tested for a magnetic state only in r²SCAN. There is no spin–orbit coupling, and no thermal or zero-point term. A cell's highest filled and lowest empty Kohn–Sham levels are given where they lie at the guest, shifted for its images, which can put them outside the gap.", "cells": "The film is modelled by 6 periodic cells, with no surface, which were chosen from 8 for a low energy and a wide gap. First the learned potential PET-MAD-S 1.6 quenched them from the melt at a median rate of about 70 K/ps, with springs to keep hot anions from pairing. r²SCAN, in an earlier build of our DFT code, then aged each by keeping whichever of over 100 local disturbances lowered it, and r²SCAN+rVV10 relaxed it to zero stress. This record uses 3 of them.", "check_against_measurements": "This film and charge haven't been checked. In the method's main check, which it missed, singly charged ions' barriers in SiO₂ and As₂Se₃ were about a quarter too low. Six looser comparisons were from 56% too low to 31% too high, and four disputed or doubtful measurements were missed by factors of 2 to 9.", "known_errors": "Cells' barriers scatter by a median 21% of their mean. A missed chain leaves a barrier too high, and a missed site too low. Searched twice as hard from another seed, 11 barriers under 2.8 eV moved by a mean of 7% (37% at worst). Higher ones are usually too high: 11 moved by a mean of 12% (39% at worst), mostly downwards. The RPA, at r²SCAN's structures, differed from 113 full shells' barriers by a mean of 4%, and VASP's r²SCAN from 14 barriers by 1%. In cells four times as large, 9 barriers at charge +1 moved by a mean of 1.4%, and 3 other saddles weren't found again. Real films have rarer and deeper traps, and other defects, than a few small cells do.", "film_alone": {"atoms_in_a_cell": {"O": 75, "Ta": 30}, "density_g_per_cm3": 7.82, "r²SCAN_permittivity_at_Γ_as_a_median_of_three_cells": {"static": 22.33, "optical": 4.35}, "gap_at_Γ_eV": {"r²SCAN": 3.74, "r²SCAN+rVV10": 3.73, "PBEsol": 3.27, "HSE06": 4.81, "DD-PBE0": 5.39}}, "definitions": "A cell's barrier is the highest top on the lowest chain of hops found that takes the guest from its lowest site to a site at least 10 Å away, and counts from the lowest site. The search, in r²SCAN, pulled the guest from the low sites in many directions, ran elastic bands between some of them, converged the saddles that mattered, and relaxed to both sides of each. The other methods were run only at the first site and r²SCAN's one or two highest tops, so they can miss their own highest. It's that atom's own barrier, with no field and no other defect. The charge is the whole cell's, and the barrier has no correction for its images. The film's strain energy is that of its atoms as they stand, with the guest taken away, over the untouched film. Its lasting change compares the last site with the first, each emptied and relaxed. Two of the film's atoms count as bonded up to 0.33 Å over their covalent radii's sum, unless both are Si, Ge, B or P and they share two or more N, O or C neighbours. A bond is listed as broken or made only if their distance also changes by over 0.5 Å, and a metal's contacts with metals, Si or Ge aren't listed.", "this_charge's_mean_energy_over_the_stablest_at_mid-gap_eV": {"r²SCAN": 0.0, "HSE06": 0.0}, "mean_barrier_eV": {"r²SCAN": 1.42, "r²SCAN+rVV10": 1.42, "PBEsol": 1.34, "HSE06": 1.51, "DD-PBE0": 1.49}, "methods_spread_percent_of_r²SCAN's": 12, "methods_agree_on_the_cells'_order": false, "rates": {"about": "log₁₀ of the rate a second of such a move, from each method's mean barrier, with an assumed prefactor of 10¹³ a second, no field, and the film and the charge unchanged. An error of 0.2 eV is 1.5 powers of ten at 400 °C.", "100 °C": {"r²SCAN": -6.2, "r²SCAN+rVV10": -6.2, "PBEsol": -5.1, "HSE06": -7.4, "DD-PBE0": -7.1, "r²SCAN's_slowest_and_fastest_cells": [-8.2, -3.8]}, "400 °C": {"r²SCAN": 2.4, "r²SCAN+rVV10": 2.4, "PBEsol": 3.0, "HSE06": 1.7, "DD-PBE0": 1.8, "r²SCAN's_slowest_and_fastest_cells": [1.3, 3.7]}}, "by_cell": {"cell 1": {"search": "214 pulls and 9 bands met 61 sites and 15 converged saddles, in 4,462 force calls, of which the last 3,788 gained little or nothing.", "barrier_eV": {"r²SCAN": 1.46, "r²SCAN+rVV10": 1.44, "PBEsol": 1.6, "HSE06": 1.52, "DD-PBE0": 1.5}, "r²SCAN": {"lowest_site": {"film's_bonds_changed": "none", "neighbours_Å": "O 1.93, O 1.94, O 1.96, O 2.00", "guest's_Bader_charge_e": 1.38, "cell's_moment_μB": 3.0, "guest's_Hirshfeld_moment_μB": 2.61, "highest_filled_level": {"over_the_film's_valence_edge_eV": 1.0, "share_on_the_guest": 0.83}, "lowest_empty_level": {"over_the_film's_valence_edge_eV": 3.18, "share_on_the_guest": 0.55}, "film's_strain_energy_eV": 1.73, "atoms_within_3.6_Å_of_the_guest_xyz": "O -0.36 -1.87 -0.33; O -1.40 1.01 0.88; O 1.82 0.58 0.45; O -0.47 1.23 -1.50; O 0.45 -0.04 2.78; Ta -1.34 0.44 2.72; Ta -1.65 2.57 -0.45; O 2.00 0.36 -2.39; O 0.22 3.18 0.04; O -0.56 -0.89 -3.05; Ta -1.27 -2.20 -2.02; Ta 3.09 0.66 -0.99; O -2.40 -1.08 2.14; Ta 0.21 1.01 -3.27; Ta 2.41 0.36 2.44"}, "highest_top": {"distance_from_the_lowest_site_Å": 8.4, "film's_bonds_changed_since_then": "none", "neighbours_Å": "O 2.02, O 2.12, O 2.23, O 2.29, O 2.37", "guest's_Bader_charge_e": 1.4, "cell's_moment_μB": 3.0, "guest's_Hirshfeld_moment_μB": 2.7, "highest_filled_level": {"over_the_film's_valence_edge_eV": 0.14, "share_on_the_guest": 0.75}, "lowest_empty_level": {"over_the_film's_valence_edge_eV": 2.38, "share_on_the_guest": 0.87}, "film's_strain_energy_eV": 2.2, "atoms_within_3.6_Å_of_the_guest_xyz": "O 1.90 0.38 -0.59; O -1.14 -1.78 -0.19; O -0.03 -0.58 -2.15; O 0.41 -0.74 2.12; O -0.82 2.17 -0.50; Ta -1.93 -1.27 -1.86; Ta 1.76 0.00 -2.44; O -2.50 0.46 -1.67; O -1.06 1.50 2.54; O 1.18 -2.88 0.52; Ta 1.86 -2.05 1.99; Ta -1.09 -0.23 3.30; O 2.65 1.58 1.82"}, "hops": [{"top_eV": 1.07, "neighbours_at_the_top_Å": "O 1.91, O 1.92, O 1.97, O 2.17", "next_site_eV": 0.55, "neighbours_there_Å": "O 1.92, O 1.95, O 1.96, O 2.03", "guest_moves_Å": 4.0, "film's_largest_move_Å": 0.4, "lesser_sites_passed": 1}, {"top_eV": 1.03, "neighbours_at_the_top_Å": "O 1.95, O 1.95, O 2.14, O 2.16, O 2.26", "next_site_eV": 0.77, "neighbours_there_Å": "O 1.98, O 1.99, O 2.02, O 2.04, O 2.12", "guest_moves_Å": 2.2, "film's_largest_move_Å": 0.3}, {"top_eV": 1.4, "neighbours_at_the_top_Å": "O 1.94, O 1.99, O 2.02, O 2.03, O 2.51", "next_site_eV": 1.12, "neighbours_there_Å": "O 2.00, O 2.04, O 2.08, O 2.15, O 2.16", "guest_moves_Å": 2.7, "film's_largest_move_Å": 0.4, "lesser_sites_passed": 2}, {"top_eV": 1.46, "neighbours_at_the_top_Å": "O 2.02, O 2.12, O 2.23, O 2.29, O 2.37", "next_site_eV": 0.72, "neighbours_there_Å": "O 2.02, O 2.10, O 2.13, O 2.23, O 2.29", "guest_moves_Å": 2.2, "film's_largest_move_Å": 0.4}, {"top_eV": 1.04, "neighbours_at_the_top_Å": "O 1.88, O 1.89, O 2.07, O 2.49", "next_site_eV": 0.58, "neighbours_there_Å": "O 1.90, O 1.92, O 1.95, O 2.07", "guest_moves_Å": 2.2, "film's_largest_move_Å": 0.4}, {"top_eV": 1.04, "neighbours_at_the_top_Å": "O 1.86, O 1.92, O 2.04, O 2.12", "next_site_eV": 0.23, "neighbours_there_Å": "O 1.92, O 1.96, O 1.99, O 2.00", "guest_moves_Å": 2.3, "film's_largest_move_Å": 0.3, "lesser_sites_passed": 2}], "film's_bonds_changed_at_the_end": "none", "lasting_change_in_the_film_eV": 0.0}}, "cell 2": {"search": "343 pulls and 22 bands met 82 sites and 19 converged saddles, in 8,949 force calls, of which the last 3,959 gained little or nothing.", "barrier_eV": {"r²SCAN": 1.25, "r²SCAN+rVV10": 1.24, "PBEsol": 0.94, "HSE06": 1.41, "DD-PBE0": 1.38}, "r²SCAN": {"lowest_site": {"film's_bonds_changed": {"broken": {"Ta–O": 1}, "made": {"Ta–O": 2}}, "neighbours_Å": "O 2.01, O 2.02, O 2.08, O 2.09, O 2.20", "guest's_Bader_charge_e": 1.42, "cell's_moment_μB": 3.0, "guest's_Hirshfeld_moment_μB": 2.67, "highest_filled_level": {"over_the_film's_valence_edge_eV": 1.02, "share_on_the_guest": 0.83}, "lowest_empty_level": {"over_the_film's_valence_edge_eV": 2.98, "share_on_the_guest": 0.83}, "film's_strain_energy_eV": 2.29, "atoms_within_3.6_Å_of_the_guest_xyz": "O -1.42 0.48 -1.34; O 1.32 -0.22 1.52; O -0.89 1.20 1.44; O -1.52 -1.26 0.67; O 0.66 1.82 -1.04; O 0.61 -2.84 0.08; Ta 0.56 1.43 2.70; Ta -2.36 -0.08 2.04; O 1.78 2.30 1.29; O 3.14 0.59 -0.34; Ta -1.13 2.55 -1.63; O -0.73 -0.58 3.27; Ta 2.48 2.35 -0.62; Ta -1.42 -3.16 0.22"}, "highest_top": {"distance_from_the_lowest_site_Å": 10.5, "film's_bonds_changed_since_then": {"broken": {"Ta–O": 2}, "made": {"Ta–O": 1}}, "neighbours_Å": "O 1.85, O 1.86, O 1.89", "guest's_Bader_charge_e": 1.3, "cell's_moment_μB": 3.0, "guest's_Hirshfeld_moment_μB": 2.55, "highest_filled_level": {"over_the_film's_valence_edge_eV": 0.63, "share_on_the_guest": 0.72}, "lowest_empty_level": {"over_the_film's_valence_edge_eV": 2.21, "share_on_the_guest": 0.74}, "film's_strain_energy_eV": 2.0, "atoms_within_3.6_Å_of_the_guest_xyz": "O 1.75 -0.14 0.57; O -1.00 1.23 -0.97; O 0.04 -1.88 0.22; O -0.03 -0.50 2.56; O -2.40 -0.20 1.45; Ta -2.70 0.79 -0.17; Ta 1.25 -1.86 1.86; O 1.47 1.75 -1.83; Ta 2.76 1.11 -0.46; O -2.61 -1.12 -1.07; Ta -1.10 -2.91 -0.96; O 2.13 2.48 0.83; O -0.64 -2.11 -2.58; O -0.87 2.13 2.61; O -0.11 3.53 0.17; Ta -0.29 3.13 -1.72"}, "hops": [{"top_eV": 0.78, "neighbours_at_the_top_Å": "O 2.00, O 2.06, O 2.09, O 2.47", "next_site_eV": 0.48, "neighbours_there_Å": "O 1.99, O 2.00, O 2.01, O 2.06, O 2.28", "guest_moves_Å": 2.3, "film's_largest_move_Å": 0.4}, {"top_eV": 0.71, "neighbours_at_the_top_Å": "O 1.97, O 1.98, O 2.13, O 2.15, O 2.52", "next_site_eV": 0.4, "neighbours_there_Å": "O 1.94, O 1.95, O 1.98, O 2.21", "guest_moves_Å": 1.1, "film's_largest_move_Å": 0.9, "lesser_sites_passed": 1}, {"top_eV": 0.76, "neighbours_at_the_top_Å": "O 1.85, O 1.93, O 2.06, O 2.43, O 2.50", "next_site_eV": 0.41, "neighbours_there_Å": "O 1.87, O 1.95, O 1.98, O 2.01", "guest_moves_Å": 3.9, "film's_largest_move_Å": 0.8, "lesser_sites_passed": 6}, {"top_eV": 0.79, "neighbours_at_the_top_Å": "O 1.84, O 1.87, O 1.98", "next_site_eV": 0.1, "neighbours_there_Å": "O 2.05, O 2.07, O 2.08, O 2.15, O 2.34", "guest_moves_Å": 2.5, "film's_largest_move_Å": 0.5, "lesser_sites_passed": 1}, {"top_eV": 0.69, "neighbours_at_the_top_Å": "O 1.92, O 1.97, O 2.17", "next_site_eV": 0.19, "neighbours_there_Å": "O 1.96, O 1.97, O 2.00, O 2.05", "guest_moves_Å": 2.7, "film's_largest_move_Å": 0.4, "lesser_sites_passed": 1}, {"top_eV": 1.25, "neighbours_at_the_top_Å": "O 1.85, O 1.86, O 1.89", "next_site_eV": 0.45, "neighbours_there_Å": "O 2.00, O 2.03, O 2.05, O 2.07", "guest_moves_Å": 3.9, "film's_largest_move_Å": 0.4, "lesser_sites_passed": 2}], "film's_bonds_changed_at_the_end": {"broken": {"Ta–O": 1}, "made": {"Ta–O": 1}}, "lasting_change_in_the_film_eV": 0.0}}, "cell 3": {"search": "259 pulls and 17 bands met 64 sites and 15 converged saddles, in 6,583 force calls, of which the last 3,718 gained little or nothing.", "barrier_eV": {"r²SCAN": 1.57, "r²SCAN+rVV10": 1.59, "PBEsol": 1.5, "HSE06": 1.59, "DD-PBE0": 1.59}, "r²SCAN": {"lowest_site": {"film's_bonds_changed": "none", "neighbours_Å": "O 1.93, O 1.98, O 2.04, O 2.17, O 2.34, O 2.36", "guest's_Bader_charge_e": 1.43, "cell's_moment_μB": 3.0, "guest's_Hirshfeld_moment_μB": 2.65, "highest_filled_level": {"over_the_film's_valence_edge_eV": 0.97, "share_on_the_guest": 0.8}, "lowest_empty_level": {"over_the_film's_valence_edge_eV": 3.28, "share_on_the_guest": 0.74}, "film's_strain_energy_eV": 1.77, "atoms_within_3.6_Å_of_the_guest_xyz": "O -0.15 0.99 1.65; O -0.47 -1.63 -1.02; O -0.96 0.92 -1.55; O 2.08 -0.59 0.18; O 1.43 1.71 -0.72; O -1.88 -1.03 0.99; O 1.38 -0.46 -2.58; Ta -1.41 -0.18 2.64; O 0.15 -1.57 2.63; Ta 0.63 1.53 -2.60; Ta 2.88 1.37 0.36; Ta -2.45 -2.28 -0.34; Ta 0.52 -2.26 -2.48; O 2.51 1.10 2.19"}, "highest_top": {"distance_from_the_lowest_site_Å": 9.3, "film's_bonds_changed_since_then": {"broken": {"Ta–O": 1}}, "neighbours_Å": "O 1.86, O 1.93, O 1.93", "guest's_Bader_charge_e": 1.32, "cell's_moment_μB": 3.0, "guest's_Hirshfeld_moment_μB": 2.6, "highest_filled_level": {"over_the_film's_valence_edge_eV": 0.63, "share_on_the_guest": 0.74}, "lowest_empty_level": {"over_the_film's_valence_edge_eV": 2.52, "share_on_the_guest": 0.73}, "film's_strain_energy_eV": 2.07, "atoms_within_3.6_Å_of_the_guest_xyz": "O 1.11 0.52 -1.40; O -0.25 -0.07 1.91; O -1.76 -0.80 0.10; O 2.40 -0.67 0.58; Ta -1.22 -2.09 1.40; O -1.65 0.42 -2.24; O 1.73 1.85 1.35; O -0.05 -1.94 -2.13; Ta 2.79 1.03 -0.29; O 0.44 -2.78 1.03; Ta 0.00 -0.23 -3.01; Ta 0.30 1.51 2.75; O -0.73 2.91 1.71; Ta -3.17 -0.43 -1.40"}, "hops": [{"top_eV": 0.8, "neighbours_at_the_top_Å": "O 1.88, O 1.89, O 2.02, O 2.09", "next_site_eV": 0.49, "neighbours_there_Å": "O 1.94, O 1.94, O 2.01, O 2.06", "guest_moves_Å": 2.6, "film's_largest_move_Å": 0.6, "lesser_sites_passed": 1}, {"top_eV": 1.44, "neighbours_at_the_top_Å": "O 1.90, O 1.92, O 1.98, O 2.11", "next_site_eV": 1.15, "neighbours_there_Å": "O 1.91, O 1.92, O 2.02, O 2.26", "guest_moves_Å": 3.7, "film's_largest_move_Å": 0.8, "lesser_sites_passed": 3}, {"top_eV": 1.55, "neighbours_at_the_top_Å": "O 2.06, O 2.08, O 2.08, O 2.30, O 2.31", "next_site_eV": 0.73, "neighbours_there_Å": "O 1.93, O 1.95, O 2.04, O 2.23, O 2.40", "guest_moves_Å": 3.6, "film's_largest_move_Å": 0.8, "lesser_sites_passed": 2}, {"top_eV": 0.99, "neighbours_at_the_top_Å": "O 1.88, O 1.92, O 2.03, O 2.10", "next_site_eV": 0.52, "neighbours_there_Å": "O 1.96, O 2.03, O 2.03, O 2.10, O 2.11", "guest_moves_Å": 1.8, "film's_largest_move_Å": 0.3}, {"top_eV": 1.57, "neighbours_at_the_top_Å": "O 1.86, O 1.93, O 1.93", "next_site_eV": 0.97, "neighbours_there_Å": "O 1.95, O 1.97, O 2.02, O 2.20, O 2.51", "guest_moves_Å": 3.7, "film's_largest_move_Å": 0.7, "lesser_sites_passed": 1}], "film's_bonds_changed_at_the_end": {"broken": {"Ta–O": 1}}, "lasting_change_in_the_film_eV": 0.0}}}, "run_times": ["further relaxations at one charge, in r²SCAN at the searches' cutoff, in our DFT code, 3 runs (106 atoms): 192 to 220 s each on one H100.", "a stretch of the search for hops, in r²SCAN at the searches' cutoff, in our DFT code, 3 runs (106 atoms): 1,939 to 3,581 s each on one H100.", "single points in r²SCAN, with the search for lower states, in our DFT code, 9 runs (105 to 106 atoms): 165 to 2,297 s each on 8 vCPUs (AMD EPYC, Intel Xeon).", "single points in r²SCAN, then r²SCAN+rVV10, then PBEsol, with the search for lower states, in our DFT code, 8 runs (106 atoms): 317 to 1,933 s each on 8 vCPUs (AMD EPYC, AMD EPYC 9755, Intel Xeon).", "single points in HSE06, then DD-PBE0, with the search for lower states, in our DFT code, 8 runs (106 atoms): 35 to 84 s each on one H100.", "relaxations of the film with the guest taken out, in r²SCAN at the searches' cutoff, in our DFT code, 3 runs (105 atoms): 226 to 300 s each on 4 vCPUs (AMD EPYC 9755, Intel Xeon).", "bands that could complete a lower chain, in r²SCAN at the searches' cutoff, in our DFT code (106 atoms): 129 s on one H100."]}